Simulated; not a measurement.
{"formula": "AgCuInGaTe4", "space_group": "I-4", "property": "refractive index and optical absorption", "method": {"name": "r²SCAN+rVV10 by independent particles, moved to HSE06's gap, without excitons, local fields, phonons or spin–orbit coupling", "program": "dft", "known_error": "In our tests on 54 crystals with direct gaps over 1.2 eV, it missed the refractive index measured below the gap by 3% on average, while Abbe numbers were about a quarter too high, and absorption near the edge was often only half the measured."}, "notes": ["The onsets share the error of HSE06's gap. In our tests on 80 compounds of Cu or Ag, HSE06 missed the measured gap by 0.35 eV on average, and was usually too narrow.", "The remaining notes are on the crystal's structure and ground state.", "r²SCAN+rVV10 puts Cu's and Ag's filled d levels too high, so such a compound's gap is typically 0.6 to 1.1 eV too narrow, and can close.", "With spin–orbit coupling a gap in r²SCAN+rVV10 is usually too narrow, so it needn't be nearer the real one than the gap without."], "caution": "Some of these results are doubtful; see the notes after them.", "values": {"refractive_index_at_long_wavelengths": 3.12, "electronic_permittivity": 9.76, "refractive_index_at_589_nm": 3.88, "refractive_index_at_589_nm_by_polarisation": {"across c": 3.89, "along c": 3.87}, "birefringence_at_long_wavelengths": 0.035, "birefringence_at_589_nm": 0.019, "abbe_number": null, "onset_of_direct_absorption_at_1_per_μm_eV": 1.18, "onset_above_band_gap_eV": 0.08, "onset_of_direct_absorption_at_10_per_μm_eV": 2.06, "direct_absorption_at_589_nm_per_μm": 11, "efficiency_of_an_ideal_solar_cell_0.5_μm_thick_by_direct_absorption_percent": 30.3}, "structure": {"cell": {"a": 6.258, "c": 12.247}, "sites": [["Ag", "2a", 0, 0, 0], ["Cu", "2c", 0, 0.5, 0.25], ["In", "2d", 0, 0.5, 0.75], ["Ga", "2b", 0, 0, 0.5], ["Te", "8g", 0.224, 0.2581, 0.3744]], "relaxed_in": "r²SCAN+rVV10", "starting_structure": "a calculated one from the Materials Project"}, "ground_state": {"method": "r²SCAN+rVV10", "program": "dft", "energy_above_hull_meV_per_atom": 5, "magnetic_order": "none"}, "notes_on_the_results": {"notes": ["Every transition is moved up by 0.53 eV, which makes the least direct gap 1.10 eV, as in HSE06. That is also its band gap.", "The transition across r²SCAN+rVV10's least direct gap, at Γ, is allowed: its Kane energy 2|p|²/m is 2.88 eV, as a mean over polarisations (0.00 across c and 8.6 along c). Another strong transition lies only 0.07 eV higher, and isn't counted.", "The polarisations' onsets lie close together: their spread, from where one reaches 1 per μm to where all do, is 0.07 eV.", "Up to 8 eV, the mean ε₂, smoothed, has peaks of 11 at 2.5 eV and 12 at 5.0 eV.", "Light of 589 nm lies above the direct gap, so the index there is the real part of a complex one, which we haven't tested and which can change fast with the wavelength. The mean index doesn't rise from 656 nm to 486, where it is 3.65 and 3.32, so it has no Abbe number.", "Sunlight (AM1.5G) offers 44.2 mA/cm² above the band gap of 1.10 eV, of which a film 500 nm thick on a mirror, with no reflection at its front, absorbs 40.7. With only the radiative loss of a perfect absorber with that gap, a film's efficiency would be 30.3%.", "Spin–orbit coupling, which is left out, narrows the least direct gap by 0.23 eV, and may move the onsets by as much."]}, "run_times": {"this_property": ["HSE06 single point with band energies (8 atoms, 75 k-points, bands at 1 k-point): 70 s on 16 vCPUs (AMD EPYC).", "r²SCAN+rVV10 single point with independent-particle optics, 2 runs (8 atoms, 128 k-points): 51 s (1 k-point for the optics, 14 empty bands) and 3.4 min (43 empty bands) on 4 vCPUs (AMD EPYC).", "Together these used 36 vCPU-minutes."]}}